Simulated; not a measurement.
{"formula": "P2Se3", "space_group": "P2_1/c", "property": "electronic permittivity and Born charges", "method": {"name": "HSE06 perturbation theory, with the ions held, on the structure from r²SCAN+rVV10", "program": "dft", "known_error": "In our tests of HSE06 on 19 crystals without moments, the electronic permittivity was typically 2% from the measured one, and at worst 35% too low."}, "notes": ["The indices and the reflectance, at normal incidence, hold well below the gap and above the vibrations, and the polarisability is by Clausius and Mossotti's relation. A single permittivity is a mean over directions, and the single index and the reflectance follow from the mean electronic permittivity. The principal indices are listed lowest first, and the birefringence is their spread.", "Tensors have x along a and y in the plane of a and b, and a Born tensor is that of the atom at its site's listed position, with a row for each direction of the field. An element's sites are numbered in the structure's order.", "The structure's stability wasn't tested in HSE06.", "The remaining notes are on the crystal's structure and ground state.", "The gap in r²SCAN+rVV10 is typically 20 to 30% too narrow, by our tests."], "caution": "Some of these results are doubtful; see the notes after them.", "structure": {"cell": {"a": 4.422, "b": 9.961, "c": 12.255, "beta": 110.57}, "sites": [["P", "4e", 0.0948, 0.1793, 0.4884], ["P", "4e", 0.3672, 0.2015, 0.7689], ["Se", "4e", 0.1653, 0.6272, 0.5941], ["Se", "4e", 0.2782, 0.0997, 0.3477], ["Se", "4e", 0.5197, 0.2065, 0.1239]], "relaxed_in": "r²SCAN+rVV10", "starting_structure": "a guess, made by putting other elements into another crystal's structure, and relaxing or resizing it with learned potentials"}, "values": {"electronic_permittivity": 7.16, "refractive_index": 2.68, "principal_refractive_indices": [2.327, 2.657, 3.002], "birefringence": 0.675, "reflectance_below_the_gap": 0.208, "electronic_polarisability_Å3_per_formula_unit": 20.3, "electronic_permittivity_tensor": [[7.06, 0, -0.03], [0, 5.42, 0], [-0.03, 0, 9.01]], "born_charges_e": [{"site": "P1", "mean": 1.29, "tensor": [[1.37, -0.65, -0.23], [-0.17, 0.55, 0.14], [0.29, 0.53, 1.95]]}, {"site": "P2", "mean": 1.28, "tensor": [[1.36, -0.66, 0.16], [-0.16, 0.44, 0.04], [-0.26, -0.37, 2.02]]}, {"site": "Se1", "mean": -0.88, "tensor": [[-1.19, 0.21, -0.31], [-0.06, -0.11, 0.2], [-0.11, 0.2, -1.33]]}, {"site": "Se2", "mean": -0.93, "tensor": [[-1.12, -0.19, 0.49], [0.19, -0.35, 0.07], [0.2, 0.12, -1.31]]}, {"site": "Se3", "mean": -0.76, "tensor": [[-0.42, -0.11, -0.12], [0.12, -0.54, 0.07], [-0.13, 0.09, -1.33]]}]}, "ground_state": {"method": "r²SCAN+rVV10", "program": "dft", "energy_above_hull_meV_per_atom": 0, "magnetic_order": "none"}, "notes_on_the_results": {"notes": ["Those differ slightly, which adds to the error of any difference between the runs, and can by itself fail a check.", "The field's first k-mesh was too coarse, so HSE06's response is from a finer one.", "Light that passes straight through the layers has indices of 2.657 and 3.002, which differ by 0.346.", "The remaining notes are on the crystal's structure and ground state.", "Only estimates put some other structures of this formula higher, so one may still be lower. They rest on stored DFT results in the DFT code's r²SCAN and the DFT code's r²SCAN+rVV10, shifted by a fit to the scale of the DFT code's r²SCAN+rVV10. Only the shift depends on structures that a learned potential relaxed."]}, "run_times": {"this_property": ["HSE06 single point (20 atoms, 8 k-points): 26 s on 16 vCPUs (Intel Xeon).", "HSE06 DFPT permittivity and Born charges with their ground state (20 atoms, 8 k-points): 15 min on 32 vCPUs (Intel Xeon).", "r²SCAN DFPT permittivity and Born charges with their ground state (20 atoms, 8 k-points): 2.4 min on 16 vCPUs (Intel Xeon).", "r²SCAN DFPT permittivity and Born charges with their ground state (20 atoms, 36 k-points, further k-points of its own for the field's response): 2.4 min on 16 vCPUs (Intel Xeon).", "HSE06 DFPT permittivity and Born charges with their ground state (20 atoms, 48 k-points, further k-points of its own for the field's response): 15 min on 32 vCPUs (Intel Xeon).", "Together these used 17 vCPU-hours."]}}